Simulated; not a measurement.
{"formula": "SrLaMnTaO6", "space_group": "Pc", "property": "refractive index and optical absorption", "method": {"name": "r²SCAN+U by independent particles, moved to HSE06's gap, without excitons, local fields, phonons or spin–orbit coupling", "program": "dft", "known_error": "We have no test on magnets, and in our tests on 54 other crystals with direct gaps over 1.2 eV, it missed the refractive index measured below the gap by 3% on average."}, "notes": ["In a magnet one shift for all transitions is crude, and those within an ion's own shell, which colour many such crystals, are missing. r²SCAN+U misplaces the f levels of La, so the transitions from or to them are unreliable.", "The onsets share the error of HSE06's gap. In our tests on 44 magnetic insulators of 3d metals, HSE06 missed the measured gap, mostly an edge of absorption, by 0.7 eV on average, and was usually too wide.", "The remaining notes are on the crystal's structure and ground state.", "In our tests on oxides of divalent Mn or Ni, the gap in r²SCAN with a U was mostly too narrow, by up to 1.8 eV.", "r²SCAN+U can choose the wrong magnetic order, or give one to a crystal that really has none."], "values": {"refractive_index_at_long_wavelengths": 2.05, "electronic_permittivity": 4.22, "refractive_index_at_589_nm": 2.1, "refractive_index_at_589_nm_by_polarisation": {"at 16° from c": 2.09, "along b": 2.1, "at 19° from a": 2.11}, "birefringence_at_long_wavelengths": 0.02, "birefringence_at_589_nm": 0.02, "abbe_number": 32, "onset_of_direct_absorption_at_1_per_μm_eV": 4.21, "onset_above_band_gap_eV": 0.12, "onset_of_direct_absorption_at_10_per_μm_eV": 4.58, "direct_absorption_at_589_nm_per_μm": 0, "efficiency_of_an_ideal_solar_cell_0.5_μm_thick_by_direct_absorption_percent": 0.0}, "structure": {"cell": {"a": 5.681, "b": 5.791, "c": 9.863, "beta": 125.13}, "sites": [["Sr", "2a", 0, 0.2137, 0], ["La", "2a", 0.4795, 0.2973, 0.4973], ["Mn", "2a", 0.2414, 0.2455, 0.7498], ["Ta", "2a", 0.7424, 0.2467, 0.2502], ["O", "2a", 0.0751, 0.0564, 0.2978], ["O", "2a", 0.4303, 0.4508, 0.2131], ["O", "2a", 0.5089, 0.038, 0.7021], ["O", "2a", 0.5799, 0.2793, 0.0124], ["O", "2a", 0.8865, 0.2251, 0.4894], ["O", "2a", 0.9933, 0.48, 0.7975]], "relaxed_in": "r²SCAN+U (U = 1.7 eV on Mn)", "starting_structure": "a calculated one from the Materials Project"}, "ground_state": {"method": "r²SCAN+U", "program": "dft", "energy_above_hull_meV_per_atom": 0, "magnetic_order": "antiferromagnetic"}, "notes_on_the_results": {"notes": ["Every transition is moved up by 1.05 eV, which makes the least direct gap 4.11 eV, as in HSE06. That is also its band gap, to within 0.02 eV.", "The transition across r²SCAN+U's least direct gap is weak: its Kane energy 2|p|²/m is 0.03 eV, as a mean over polarisations. The first transition at that point whose mean Kane energy is 1 eV or more lies 2.07 eV higher.", "The polarisations' onsets lie close together: their spread, from where one reaches 1 per μm to where all do, is 0.06 eV.", "Up to 11 eV, the mean ε₂, smoothed, has peaks of 1.3 at 4.7 eV, 6.0 at 7.0 eV and 5.1 at 10.6 eV."]}, "run_times": {"this_property": ["HSE06 single point with band energies (40 atoms, 12 k-points, bands at 6 k-points, spin-polarised): 5.2 min on 16 vCPUs (AMD EPYC).", "r²SCAN+U single point with independent-particle optics, 2 runs (40 atoms, 96 k-points, spin-polarised): 8.2 min (1 k-point for the optics, 170 empty bands) and 1.9 h (224 empty bands) on 16 vCPUs (AMD EPYC).", "Together these used 34 vCPU-hours."]}}